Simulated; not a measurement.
{"formula": "Sr2InTaO6", "space_group": "P2_1/c", "property": "infrared spectrum", "method": {"name": "r²SCAN, from the harmonic vibrations at Γ and the Born charges", "program": "dft", "known_error": "In our tests of r²SCAN on 200 measured infrared and Raman lines of 41 crystals, half of the frequencies were within 1.6% and nine in ten within 7%, soft ones worst, but no intensity was compared with a measurement."}, "notes": ["By symmetry, the optical modes are 12Ag + 12Bg, seen in Raman spectra alone; and 17Au + 16Bu, seen in infrared spectra alone.", "Only a few kinds of bond are examined in naming a mode's motion, so it may also stretch others.", "The lines are at their harmonic, transverse frequencies. Stability away from Γ wasn't calculated. Intensities are areas, averaged over directions and for a mole of the formula as it's written. A relative one has the largest as 100, and is null where symmetry forbids the line. Brackets give the direction of the field that is absorbed. Only the main shares of the kinetic energy are given.", "The values leave out spin–orbit coupling.", "The remaining notes are on the crystal's structure and ground state.", "In a wide-gap oxide of Ti, V, Nb, Ta, Mo or W, the gap in r²SCAN is typically 0 to 15% below the measured edge of absorption, by our tests."], "caution": "Some of these results are doubtful; see the notes after them.", "structure": {"cell": {"a": 5.735, "b": 5.766, "c": 9.933, "beta": 125.19}, "sites": [["Sr", "4e", 0.2555, 0.0292, 0.7496], ["In", "2a", 0, 0, 0], ["Ta", "2d", 0.5, 0, 0.5], ["O", "4e", 0.1913, 0.0158, 0.2606], ["O", "4e", 0.2623, 0.7064, 0.0352], ["O", "4e", 0.3327, 0.2264, 0.0375]], "relaxed_in": "r²SCAN", "starting_structure": "a measured one from the Crystallography Open Database"}, "values": {"infrared_active_lines": 33, "strongest_line_cm-1": 581, "its_intensity_km_per_mol": 1205, "total_intensity_km_per_mol": 9973, "highest_polar_longitudinal_frequency_cm-1": 726, "lines": [{"frequency_cm-1": 87, "symmetry": "Au (∥ b)", "relative_intensity": 0, "raman_active": false, "kinetic_energy": "Sr 41%, Ta 38%"}, {"frequency_cm-1": 93, "symmetry": "Bu (⊥ b)", "relative_intensity": 1, "raman_active": false, "kinetic_energy": "Sr 55%, Ta 39%"}, {"frequency_cm-1": 96, "symmetry": "Ag", "relative_intensity": null, "raman_active": true, "kinetic_energy": "Sr 71%, O 29%"}, {"frequency_cm-1": 103, "symmetry": "Au (∥ b)", "relative_intensity": 3, "raman_active": false, "kinetic_energy": "Sr 78%"}, {"frequency_cm-1": 107, "symmetry": "Bu (⊥ b)", "relative_intensity": 4, "raman_active": false, "kinetic_energy": "In 41%, Sr 25%, Ta 19%"}, {"frequency_cm-1": 110, "symmetry": "Ag", "relative_intensity": null, "raman_active": true, "kinetic_energy": "Sr 58%, O 42%"}, {"frequency_cm-1": 115, "symmetry": "Bg", "relative_intensity": null, "raman_active": true, "kinetic_energy": "Sr 91%"}, {"frequency_cm-1": 119, "symmetry": "Au (∥ b)", "relative_intensity": 1, "raman_active": false, "kinetic_energy": "Sr 40%, In 30%, Ta 23%"}, {"frequency_cm-1": 124, "symmetry": "Au (∥ b)", "relative_intensity": 1, "raman_active": false, "kinetic_energy": "Ta 48%, In 36%"}, {"frequency_cm-1": 130, "symmetry": "Bg", "relative_intensity": null, "raman_active": true, "kinetic_energy": "O 65%, Sr 35%"}, {"frequency_cm-1": 133, "symmetry": "Bu (⊥ b)", "relative_intensity": 20, "raman_active": false, "kinetic_energy": "Sr 63%"}, {"frequency_cm-1": 134, "symmetry": "Ag", "relative_intensity": null, "raman_active": true, "kinetic_energy": "Sr 96%"}, {"frequency_cm-1": 138, "symmetry": "Bg", "relative_intensity": null, "raman_active": true, "kinetic_energy": "O 83%, Sr 17%"}, {"frequency_cm-1": 139, "symmetry": "Au (∥ b)", "relative_intensity": 18, "raman_active": false, "kinetic_energy": "Sr 66%"}, {"frequency_cm-1": 146, "symmetry": "Bg", "relative_intensity": null, "raman_active": true, "kinetic_energy": "Sr 66%, O 34%"}, {"frequency_cm-1": 147, "symmetry": "Bu (⊥ b)", "relative_intensity": 11, "raman_active": false, "kinetic_energy": "Sr 62%"}, {"frequency_cm-1": 164, "symmetry": "Bg", "relative_intensity": null, "raman_active": true, "kinetic_energy": "Sr 82%, O 18%"}, {"frequency_cm-1": 171, "symmetry": "Ag", "relative_intensity": null, "raman_active": true, "kinetic_energy": "Sr 67%, O 33%"}, {"frequency_cm-1": 186, "symmetry": "Au (∥ b)", "relative_intensity": 14, "raman_active": false, "kinetic_energy": "In 52%, O 25%, Ta 20%"}, {"frequency_cm-1": 203, "symmetry": "Bu (⊥ b)", "relative_intensity": 20, "raman_active": false, "kinetic_energy": "O 40%, In 36%"}, {"frequency_cm-1": 210, "symmetry": "Bu (⊥ b)", "relative_intensity": 39, "raman_active": false, "kinetic_energy": "In 55%, O 31%"}, {"frequency_cm-1": 210, "symmetry": "Bu (⊥ b)", "relative_intensity": 50, "raman_active": false, "kinetic_energy": "In 57%, O 31%"}, {"frequency_cm-1": 211, "symmetry": "Au (∥ b)", "relative_intensity": 32, "raman_active": false, "kinetic_energy": "O 61%, In 33%"}, {"frequency_cm-1": 216, "symmetry": "Au (∥ b)", "relative_intensity": 6, "raman_active": false, "kinetic_energy": "O 48%, In 43%"}, {"frequency_cm-1": 228, "symmetry": "Ag", "relative_intensity": null, "raman_active": true, "kinetic_energy": "O 96%"}, {"frequency_cm-1": 237, "symmetry": "Au (∥ b)", "relative_intensity": 1, "raman_active": false, "kinetic_energy": "O 69%, Ta 17%"}, {"frequency_cm-1": 242, "symmetry": "Bu (⊥ b)", "relative_intensity": 18, "raman_active": false, "kinetic_energy": "O 58%, Ta 32%"}, {"frequency_cm-1": 245, "symmetry": "Au (∥ b)", "relative_intensity": 0, "raman_active": false, "kinetic_energy": "O 42%, Ta 21%, Sr 20%"}, {"frequency_cm-1": 252, "symmetry": "Ag", "relative_intensity": null, "raman_active": true, "kinetic_energy": "O 96%"}, {"frequency_cm-1": 253, "symmetry": "Bu (⊥ b)", "relative_intensity": 19, "raman_active": false, "kinetic_energy": "O 60%, Ta 30%"}, {"frequency_cm-1": 267, "symmetry": "Au (∥ b)", "relative_intensity": 91, "raman_active": false, "kinetic_energy": "O 56%, Ta 35%"}, {"frequency_cm-1": 277, "symmetry": "Bg", "relative_intensity": null, "raman_active": true, "kinetic_energy": "O 93%"}, {"frequency_cm-1": 291, "symmetry": "Bu (⊥ b)", "relative_intensity": 66, "raman_active": false, "kinetic_energy": "O 65%, Ta 17%, In 16%"}, {"frequency_cm-1": 296, "symmetry": "Au (∥ b)", "relative_intensity": 0, "raman_active": false, "kinetic_energy": "O 84%"}, {"frequency_cm-1": 304, "symmetry": "Bu (⊥ b)", "relative_intensity": 76, "raman_active": false, "kinetic_energy": "O 80%"}, {"frequency_cm-1": 317, "symmetry": "Bu (⊥ b)", "relative_intensity": 35, "raman_active": false, "kinetic_energy": "O 80%"}, {"frequency_cm-1": 340, "symmetry": "Ag", "relative_intensity": null, "raman_active": true, "kinetic_energy": "O 99%"}, {"frequency_cm-1": 355, "symmetry": "Bu (⊥ b)", "relative_intensity": 0, "raman_active": false, "kinetic_energy": "O 83%"}, {"frequency_cm-1": 368, "symmetry": "Bg", "relative_intensity": null, "raman_active": true, "kinetic_energy": "O 99%"}, {"frequency_cm-1": 370, "symmetry": "Au (∥ b)", "relative_intensity": 1, "raman_active": false, "kinetic_energy": "O 82%"}, {"frequency_cm-1": 403, "symmetry": "Bg", "relative_intensity": null, "raman_active": true, "kinetic_energy": "O 99%"}, {"frequency_cm-1": 416, "symmetry": "Ag", "relative_intensity": null, "raman_active": true, "kinetic_energy": "O 100%"}, {"frequency_cm-1": 422, "symmetry": "Ag", "relative_intensity": null, "raman_active": true, "kinetic_energy": "O 100%"}, {"frequency_cm-1": 438, "symmetry": "Au (∥ b)", "relative_intensity": 3, "raman_active": false, "kinetic_energy": "O 85%"}, {"frequency_cm-1": 448, "symmetry": "Bg", "relative_intensity": null, "raman_active": true, "kinetic_energy": "O 100%"}, {"frequency_cm-1": 560, "symmetry": "Ag", "relative_intensity": null, "raman_active": true, "kinetic_energy": "O 100%", "motion": "stretches Ta–O"}, {"frequency_cm-1": 561, "symmetry": "Bg", "relative_intensity": null, "raman_active": true, "kinetic_energy": "O 100%", "motion": "stretches Ta–O"}, {"frequency_cm-1": 562, "symmetry": "Bu (⊥ b)", "relative_intensity": 2, "raman_active": false, "kinetic_energy": "O 97%", "motion": "stretches Ta–O"}, {"frequency_cm-1": 566, "symmetry": "Ag", "relative_intensity": null, "raman_active": true, "kinetic_energy": "O 100%", "motion": "stretches Ta–O"}, {"frequency_cm-1": 570, "symmetry": "Au (∥ b)", "relative_intensity": 76, "raman_active": false, "kinetic_energy": "O 98%", "motion": "stretches Ta–O"}, {"frequency_cm-1": 574, "symmetry": "Au (∥ b)", "relative_intensity": 23, "raman_active": false, "kinetic_energy": "O 96%", "motion": "stretches Ta–O"}, {"frequency_cm-1": 580, "symmetry": "Au (∥ b)", "relative_intensity": 4, "raman_active": false, "kinetic_energy": "O 97%", "motion": "stretches Ta–O"}, {"frequency_cm-1": 581, "symmetry": "Bu (⊥ b)", "relative_intensity": 100, "raman_active": false, "kinetic_energy": "O 98%", "motion": "stretches Ta–O"}, {"frequency_cm-1": 588, "symmetry": "Bu (⊥ b)", "relative_intensity": 90, "raman_active": false, "kinetic_energy": "O 98%", "motion": "stretches Ta–O"}, {"frequency_cm-1": 725, "symmetry": "Bg", "relative_intensity": null, "raman_active": true, "kinetic_energy": "O 99%", "motion": "stretches Ta–O"}, {"frequency_cm-1": 794, "symmetry": "Bg", "relative_intensity": null, "raman_active": true, "kinetic_energy": "O 100%", "motion": "stretches Ta–O"}, {"frequency_cm-1": 813, "symmetry": "Ag", "relative_intensity": null, "raman_active": true, "kinetic_energy": "O 100%", "motion": "stretches Ta–O"}]}, "ground_state": {"method": "r²SCAN", "program": "dft", "energy_above_hull_meV_per_atom": 0, "magnetic_order": "none"}, "notes_on_the_results": {"notes": ["The second strongest line, at 267 cm⁻¹, is 91% as strong as the strongest, so a small error could make them change places.", "The Born charges, as means over directions and each element's atoms, are 2.50 for Sr, 3.94 for In, 6.49 for Ta and −2.57 for O. A line's dipole needn't follow from the mean Born charges, since their principal values run from −4.08 to −1.75 for O."]}, "run_times": {"this_property": ["r²SCAN DFPT Γ-point phonons, permittivity and Born charges with their ground state (20 atoms, 36 k-points, further k-points of its own for the field's response): 56 s on 16 vCPUs (AMD EPYC)."]}}